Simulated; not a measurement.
{"formula": "LaAs2", "space_group": "P2_1/c", "property": "effective masses", "method": {"name": "r²SCAN+rVV10 without spin–orbit coupling or phonons, as the bare bands' conductivity masses, averaged over each edge's carriers at 300 K", "program": "The DFT code and BoltzTraP2 26.3.1", "known_error": "In our tests against HSE06 with spin–orbit coupling, r²SCAN's mean masses were 8% off for the electrons of 12 semiconductors and 13% off for the holes of nine, which were mostly too light."}, "notes": ["A carrier's mass is the harmonic mean over directions.", "The distance to the next band is the least at one k-point, among the states within 0.1 eV of the edge.", "Coordinates of k are in the reciprocal axes of the conventional cell."], "caution": "The crystal's structure or ground state is in some doubt; see the notes after the results.", "values": {"electron_mass_mₑ": 0.46, "electron_masses_by_direction_mₑ": {"at 19° from the normal to the bc plane": 0.27, "along b": 0.5, "at 19° from c": 1.2}, "electron_density_of_states_mass_mₑ": 1.0, "effective_density_of_conduction_states_at_300_K_per_cm3": 2.7e+19, "conduction_bottom_at": "zone-boundary point k = (0, 0.5, 0.5)", "distance_to_the_next_conduction_band_eV": 0.0, "hole_mass_mₑ": 0.5, "hole_masses_by_direction_mₑ": {"at 32° from the normal to the ab plane": 0.34, "along b": 0.36, "at 32° from a": 4.3}, "hole_density_of_states_mass_mₑ": 0.8, "effective_density_of_valence_states_at_300_K_per_cm3": 1.8e+19, "valence_top_at": "zone-boundary point k = (0.5, 0, 0)", "distance_to_the_next_valence_band_eV": 0.53}, "structure": {"cell": {"a": 4.238, "b": 6.937, "c": 10.686, "beta": 106.6}, "sites": [["La", "4e", 0.0877, 0.1847, 0.3609], ["As", "4e", 0.2838, 0.6228, 0.4506], ["As", "4e", 0.4646, 0.15, 0.6703]], "relaxed_in": "r²SCAN+rVV10", "starting_structure": "a calculated one from the Materials Project"}, "ground_state": {"method": "r²SCAN+rVV10", "program": "dft", "energy_above_hull_meV_per_atom": 0, "magnetic_order": "none"}, "notes_on_the_results": {"notes": ["Two bands meet at the conduction bottom.", "The remaining notes are on the crystal's structure and ground state.", "In r²SCAN+rVV10, a gap as narrow as this crystal's is often half the real one, or less."]}, "run_times": {"this_property": ["r²SCAN+rVV10 single point with band energies, 6 runs (12 atoms, 72 k-points): from 11 s (bands at 55 k-points) to 37 s (bands at 320 k-points) on 16 vCPUs (AMD EPYC), summing to 2.8 min.", "BoltzTraP2, band interpolation and Boltzmann transport (12 atoms, 4 bands, 788 irreducible k-points): 27 s on 4 vCPUs (AMD EPYC).", "Together these used 46 vCPU-minutes."]}}